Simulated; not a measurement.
{"formula": "Ca2ThNpAs4", "space_group": "P2/m", "property": "magnetic ground state among collinear orders", "method": {"name": "r²SCAN+rVV10", "program": "dft", "known_error": "On compounds of Ce, Yb and the actinides in our tests, it told rightly whether a magnet has a net moment or is an antiferromagnet in 29 of 41, and gave moments to 30 of 43 that have no magnetic order."}, "notes": ["The moments are spins alone, and a site's is that within a sphere whose radius is about 0.4 of its atom's shortest bond.", "The values with spin–orbit coupling rest on a further run, with no atom moved and the spins started along c. All the others leave it out. A small change in an actinide's spin doesn't show that the coupling matters little.", "A partly filled 5f shell has several states in r²SCAN, and a calculation can end in one that is up to 0.1 eV per atom above the lowest, with another gap and another ranking of the magnetic orders.", "The moments on neptunium are the spins alone, without the orbital moment, which opposes the spin and is usually as large or larger. The real moments on neptunium, and their order, may be quite different, or they may vanish.", "The fillings of the 5f orbitals in these states weren't compared, so some of the difference between them may not be a coupling of the spins.", "With spin–orbit coupling a gap in r²SCAN+rVV10 is usually too narrow, so it needn't be nearer the real one than the gap without."], "caution": "Some of these results are doubtful; see the notes after them.", "structure": {"cell": {"a": 7.268, "b": 4.236, "c": 7.325, "beta": 109.68}, "sites": [["Ca", "1a", 0, 0, 0], ["Ca", "1f", 0, 0.5, 0.5], ["Th", "1e", 0.5, 0.5, 0], ["Np", "1g", 0.5, 0, 0.5], ["As", "2m", 0.2602, 0, 0.7478], ["As", "2n", 0.2642, 0.5, 0.2605]], "relaxed_in": "r²SCAN+rVV10", "starting_structure": "a calculated one from the Alexandria database"}, "values": {"magnetic_order": "antiferromagnetic", "kind_of_order_is_decided_in_this_method": true, "net_moment_μB_per_formula_unit": 0.0, "site_moments_μB": {"Np": [3.19, -3.19]}, "with_spin_orbit": {"sizes_of_spin_moments_μB": {"Np": 3.0}}, "without_it_on_the_same_k_points": {"sizes_of_spin_moments_μB": {"Np": 3.19}}, "list_of_orders": [{"order": "the ground state's order (spins opposed in all of the Np–Np pairs at 4.23 Å, none at 7.28 Å and all at 7.32 Å)", "energy_meV_per_magnetic_atom": -51}, {"order": "spins opposed in none of the Np–Np pairs at 4.23 Å, none at 7.28 Å and all at 7.32 Å", "energy_meV_per_magnetic_atom": -3.7}, {"order": "parallel spins", "energy_meV_per_magnetic_atom": 0}, {"order": "spins opposed in none of the Np–Np pairs at 4.23 Å, all at 7.28 Å and all at 7.32 Å", "energy_meV_per_magnetic_atom": 17.0}]}, "ground_state": {"method": "r²SCAN+rVV10", "program": "dft", "energy_above_hull_meV_per_atom": 11}, "notes_on_the_results": {"notes": ["By their coarse meshes of k-points, the list's energies can be several meV off.", "Spins are opposed in all of the Np–Np pairs at 4.24 Å. The spins form alternating (110) layers, 3.6 Å apart.", "This is the lowest state found from eight collinear starts. The list's distances and energies, per Np, are from rougher runs with fewer k-points, on the structure relaxed from parallel spins. With the two compared states relaxed and with the full k-points, this state lies 57 meV per Np below parallel spins. The list leaves out further states, from +21 up. In the list, the states at −3.7, 0 and +17.0 are metals.", "At its size, the gap in r²SCAN+rVV10 is typically 20 to 40% too narrow, by our tests, and can be under half the real one."]}}